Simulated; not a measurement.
{"formula": "CaCr2F12", "space_group": "P-1", "property": "magnetic ordering temperature, exchange couplings and magnons", "method": {"name": "r²SCAN+U+rVV10 (U = 1 eV on Cr) fit to collinear orders' energies, with a classical Monte Carlo", "program": "The DFT code and UppASD 6.0.2", "known_error": "On oxides and fluorides with a U it was mostly too low, and came within a quarter of the measured ordering temperature for 7 of 9 in our first test but only 1 of 11 in a second, where it gave 0.1 to 2 times the measured one, and it was far too high for a ferromagnetic iodide."}, "notes": ["These values belong to the calculated collinear order, which may well not be the real one, and another order would have others.", "The couplings are from the energies of collinear orders, with the relaxed crystal held. 25 runs were made, in cells of up to 30 atoms. The k-meshes have 54 to 108 points.", "The Curie–Weiss temperature is much rougher than an ordering temperature, and can have the wrong sign where couplings compete.", "A coupling's neighbours are the number of such pairs that an atom of its first site has, on average.", "With the same couplings, quantum spins S would have mean-field and Curie–Weiss temperatures (S + 1)/S times as large as these classical ones.", "With a U the couplings and magnons may still be too strong. Classical spins order too low, which can hide that in the temperature.", "The remaining notes are on the crystal's structure and ground state.", "In our tests on five chlorides and bromides, the gap in r²SCAN with a U was up to 1.5 eV too narrow. We have tested no fluoride, whose gap may be several eV too narrow.", "r²SCAN+U+rVV10 can choose the wrong magnetic order, or give one to a crystal that really has none."], "caution": "The crystal's structure or ground state is in some doubt; see the notes after the results.", "values": {"curie_temperature_K": 4.0, "mean_field_temperature_K": 6.9, "curie_weiss_temperature_K": 6.9, "model_keeps_the_order": true, "magnon_bandwidth_meV": 7.7, "spin_wave_stiffness_meV_Å2": 7.4, "exchange_stiffness_pJ_per_m": 0.03, "mean_spins_with_what_they_induce_μB": {"Cr": 1.0}, "chief_couplings": [{"pair": "Cr–Cr", "distance_Å": 4.64, "neighbours": 1, "J_meV": 0.65}, {"pair": "Cr–Cr", "distance_Å": 4.64, "neighbours": 1, "J_meV": -0.32}, {"pair": "Cr–Cr", "distance_Å": 4.86, "neighbours": 2, "J_meV": 0.35}, {"pair": "Cr–Cr", "distance_Å": 5.1, "neighbours": 1, "J_meV": 0.39}, {"pair": "Cr–Cr", "distance_Å": 5.28, "neighbours": 1, "J_meV": -0.01}, {"pair": "Cr–Cr", "distance_Å": 5.35, "neighbours": 3, "J_meV": 0.06}, {"pair": "Cr–Cr", "distance_Å": 5.49, "neighbours": 2, "J_meV": 0.09}, {"pair": "Cr–Cr", "distance_Å": 5.85, "neighbours": 1, "J_meV": 0.03}, {"pair": "Cr–Cr", "distance_Å": 6.92, "neighbours": 1, "J_meV": 0.0}, {"pair": "Cr–Cr", "distance_Å": 7.55, "neighbours": 1, "J_meV": 0.0}]}, "structure": {"cell": {"a": 4.861, "b": 5.341, "c": 8.671, "alpha": 74.8, "beta": 90.55, "gamma": 64.96}, "sites": [["Ca", "1a", 0, 0, 0], ["Cr", "2i", 0.2441, 0.5215, 0.7241], ["F", "2i", 0.0161, 0.2752, 0.1542], ["F", "2i", -0.0031, 0.7358, 0.549], ["F", "2i", 0.0424, 0.2988, 0.7719], ["F", "2i", 0.4161, 0.7449, 0.7138], ["F", "2i", 0.4871, 0.2878, 0.6303], ["F", "2i", 0.5042, 0.718, 0.0821]], "relaxed_in": "r²SCAN+U+rVV10 (U = 1 eV on Cr)", "starting_structure": "a calculated one from the Materials Project"}, "ground_state": {"method": "r²SCAN+U+rVV10", "program": "dft", "energy_above_hull_meV_per_atom": 0, "magnetic_order": "ferromagnetic", "kind_of_order_is_decided_in_this_method": false}, "notes_on_the_results": {"notes": ["They are fitted to E = −Σ J e·e over pairs of unit vectors, so a positive J favours parallel spins. There are 14 couplings, out to 9.0 Å, which take in those of longer bonds. Of the couplings, 3 are too small to tell from none, and taken as none. The fit has no separate term for 13 bonds within that reach. The fit misses the energies by 0.00 meV per spin, where those energies span 1.9 meV per spin.", "All of one atom's couplings add up to: Cr +1.78 meV.", "In the model this order is stable against every small turn, so no spiral, canting or other order lies lower.", "The magnons are from linear spin-wave theory without anisotropy. Their stiffness is the geometric mean of three principal values that run from 2.5 to 21 meV Å².", "The remaining notes are on the crystal's structure and ground state.", "The magnetic order is undecided, since the lowest states are too close to rank with confidence."]}, "run_times": {"this_property": ["r²SCAN+U+rVV10 single point, 25 runs (spin-polarised): from 15 s (15 atoms, 108 k-points) to 54 s (30 atoms, 60 k-points) on 16 vCPUs (AMD EPYC), summing to 9.9 min.", "UppASD, classical Heisenberg Monte Carlo temperature scan with the model's ground state and spin waves (2 spins and 14 couplings per cell, supercells of some thousands of spins): 20 s on 16 vCPUs (AMD EPYC).", "Together these used 2.7 vCPU-hours."]}}